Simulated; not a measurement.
{"formula": "AgCuCdSiTe4", "space_group": "I-4", "property": "point defect", "of": {"defect": "Cu vacancy"}, "method": {"name": "r²SCAN+rVV10 supercell at one k-point, searched from several starting structures in PBEsol, corrected for its size, and set against HSE06's band edges", "program": "VASP 6.6.1, with our DFT code for the band edges and the permittivity, and pydefect 0.10.1 for the correction", "known_error": "This sort of defect wasn't checked systematically, but donors' levels deeper than 0.1 eV were 0.4 eV from measured ones on average, and anion vacancies' 0.6 eV; formation energies were 0.5 eV off for Schottky and Frenkel pairs, nearly all in halides, and a like calculation of neutral oxygen vacancies was 0.8 eV off."}, "notes": ["Charges from +1 to −1 were calculated, in a supercell of 48 atoms whose images lie 11.5 Å apart. There, at one mean-value k-point, away from Γ, VASP relaxed six defect structures with PBEsol, and then, with r²SCAN+rVV10, the best at each charge that the defect held. A relaxation stops, often at its first step in the second functional, once it is predicted to gain under 4 meV more in the first or 8 meV in the second, and that gain is counted. One that runs out of steps may have up to 50 meV left. The size correction (after Kumagai and Oba) uses a static permittivity of 11.9 to 12.7 by axis.", "The remaining notes are on the crystal's structure and ground state.", "r²SCAN+rVV10 puts Cu's and Ag's filled d levels too high, so such a compound's gap is typically 0.6 to 1.1 eV too narrow, and can close.", "With spin–orbit coupling a gap in r²SCAN+rVV10 is usually too narrow, so it needn't be nearer the real one than the gap without."], "structure": {"cell": {"a": 6.231, "c": 12.021}, "sites": [["Ag", "2a", 0, 0, 0], ["Cu", "2b", 0, 0, 0.5], ["Cd", "2c", 0, 0.5, 0.25], ["Si", "2d", 0, 0.5, 0.75], ["Te", "8g", 0.2151, 0.2581, 0.6214]], "relaxed_in": "r²SCAN+rVV10", "starting_structure": "a calculated one from the Open Quantum Materials Database"}, "values": {"host_band_gap_eV": 1.16, "stable_charges": [0, -1], "transition_levels": [{"charges": "0/-1", "above_valence_band_eV": 0.04, "below_conduction_band_eV": 1.13, "kind": "shallow acceptor"}], "formation_energy_with_fermi_level_at_valence_band_top_eV": {"0": 0.33, "-1": 0.37}, "formation_energy_with_fermi_level_in_mid_gap_eV": -0.22, "growth_for_these_energies": {"favours_the_defect": "most", "chemical_potentials_from_elements_at_0_K_eV": {"Cu": -0.22}, "in_equilibrium_with": ["the phases into which the crystal would decompose, in its place", "solid CdTe from the Materials Project", "solid SiTe₂ (structure by analogy)", "solid Ag₈SiTe₆ from Alexandria", "solid Cu₃SiTe₄ from Alexandria"]}}, "ground_state": {"method": "r²SCAN+rVV10", "program": "our DFT code", "energy_above_hull_meV_per_atom": 12, "magnetic_order": "none"}, "notes_on_the_results": {"notes": ["Aligned by the mean electrostatic potential, HSE06's valence-band top lies 0.37 eV below r²SCAN+rVV10's, and its conduction-band bottom 0.15 eV above r²SCAN+rVV10's, whose gap is 0.64 eV with the supercell's settings. These values leave out spin–orbit coupling, which narrows the ground state's gap by 0.18 eV. Unless it is said below, a deep level stays put while those edges move, so its depth changes by that edge's shift.", "The level (0/−1) is shallow: no deeper state of its hole was found by a search that began in PBEsol, and a hydrogen-like model with a calculated band mass of 0.41 free-electron masses binds it by roughly 0.037 eV.", "At a charge of −1, its 4 nearest Te (at first 2.55 Å away) move about 0.15 Å inwards.", "These energies put the crystal 12 meV per atom above its competing phases of other formulas, which is within the functional's error, so it is taken as level with them, which narrows the chemical potentials' range or fixes them.", "With the Fermi level less than 0.80 eV below the conduction-band bottom its energy is below zero, so it would form until it had pushed the Fermi level back."]}, "run_times": {"this_property": ["Our DFT code, r²SCAN single point, 2 runs (8 atoms): 13 s (36 k-points) and 16 s (200 k-points) on 4 vCPUs.", "Our DFT code, r²SCAN single point with band energies, 3 runs (8 atoms): from 21 s (5×5×5 k-mesh, bands at 3 k-points) to 62 s (5×5×5 k-mesh, bands at 87 k-points) on 4 vCPUs (Intel Xeon), summing to 1.8 min.", "Our DFT code, HSE06 single point with band energies (8 atoms, 75 k-points, bands at 1 k-point): 65 s on 16 vCPUs (AMD EPYC).", "Our DFT code, HSE06 single point (8 atoms, 75 k-points): 52 s on 16 vCPUs (AMD EPYC).", "Our DFT code, r²SCAN DFPT Γ-point phonons, permittivity and Born charges with their ground state (8 atoms, 200 k-points, further k-points of its own for the field's response): 1.9 min on 16 vCPUs (AMD EPYC).", "pydefect, finite-size charge corrections, 5 runs: 2 to 3 s each on 4 vCPUs (AMD EPYC), summing to 13 s.", "Its runs, timed or not, include those on the perfect crystal, and any on an element, but not those behind its hull of competing phases."]}}